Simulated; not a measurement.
{"formula": "RbAtBr4", "space_group": "C2/c", "property": "refractive index and optical absorption", "method": {"name": "r²SCAN+rVV10 by independent particles, moved to HSE06's gap, without excitons, local fields, phonons or spin–orbit coupling", "program": "dft", "known_error": "In our tests on 54 crystals with direct gaps over 1.2 eV, it missed the refractive index measured below the gap by 3% on average, while Abbe numbers were about a quarter too high, and absorption near the edge was often only half the measured."}, "notes": ["If p, d or f levels of At form a band edge, spin–orbit coupling mixes them, which can brighten a weak or forbidden transition, though not one that parity forbids.", "The onsets share the error of HSE06's gap. We have no test against measurement on compounds of Po or At, and in our tests on 56 of Tl, Pb or Bi, HSE06 without spin–orbit coupling missed the measured gap by 0.5 eV on average, and was usually too wide.", "Coordinates of k are in the reciprocal axes of the conventional cell.", "The remaining notes are on the crystal's structure and ground state.", "Nearly all the compounds of At from which the hull is built are copies of like elements' compounds, so a missing competing phase is likelier than usual.", "Spin–orbit coupling, left out unless a result names it, is strong in At. In our r²SCAN tests it raised four astatides' formation energies by 0.2 eV per At atom, lowered KAtF₄'s by as much, and narrowed the astatides' gaps by up to 0.9 eV.", "The gap of a halide in r²SCAN+rVV10 is typically 25 to 35% too narrow, by our tests.", "With spin–orbit coupling a gap in r²SCAN+rVV10 is usually too narrow, so it needn't be nearer the real one than the gap without."], "caution": "Some of these results are doubtful; see the notes after them.", "values": {"refractive_index_at_long_wavelengths": 2.22, "electronic_permittivity": 4.91, "refractive_index_at_589_nm": 2.41, "refractive_index_at_589_nm_by_polarisation": {"at 12° from c": 2.19, "along b": 2.35, "at 20° from a": 2.67}, "birefringence_at_long_wavelengths": 0.38, "birefringence_at_589_nm": 0.48, "abbe_number": 7.6, "onset_of_direct_absorption_at_1_per_μm_eV": 3.07, "onset_above_band_gap_eV": 0.26, "onset_of_direct_absorption_at_10_per_μm_eV": 3.54, "direct_absorption_at_589_nm_per_μm": 0, "efficiency_of_an_ideal_solar_cell_0.5_μm_thick_by_direct_absorption_percent": 3.8}, "structure": {"cell": {"a": 13.15, "b": 5.977, "c": 11.204, "beta": 98.23}, "sites": [["Rb", "4e", 0, 0.2475, 0.25], ["At", "4c", 0.25, 0.25, 0], ["Br", "8f", 0.0427, 0.2459, 0.9212], ["Br", "8f", 0.229, 0.103, 0.6534]], "relaxed_in": "r²SCAN+rVV10", "starting_structure": "a guess, made by putting other elements into another crystal's structure, with its cell estimated from like compounds, by learned potentials and a fit to DFT's volumes"}, "ground_state": {"method": "r²SCAN+rVV10", "program": "dft", "energy_above_hull_meV_per_atom": 0, "magnetic_order": "none"}, "notes_on_the_results": {"notes": ["Every transition is moved up by 0.69 eV, which makes the least direct gap 2.82 eV, as in HSE06. That is also its band gap, to within 0.02 eV.", "The transition across r²SCAN+rVV10's least direct gap, at the zone-boundary point k = (0.5, 0.5, −0.5), is forbidden or nearly so: its Kane energy 2|p|²/m is under 0.01 eV. The first transition at that point whose mean Kane energy is 1 eV or more lies 0.77 eV higher.", "The polarisations' onsets lie close together: their spread, from where one reaches 1 per μm to where all do, is 0.06 eV.", "Up to 10 eV, the mean ε₂, smoothed by 0.1 eV, has a peak of 13 at 3.8 eV.", "Sunlight (AM1.5G) offers 3.0 mA/cm² above the band gap of 2.81 eV, of which a film 500 nm thick on a mirror, with no reflection at its front, absorbs 1.7. With only the radiative loss of a perfect absorber with that gap, a film's efficiency would be 3.8%.", "Spin–orbit coupling, which is left out, narrows the least direct gap by 0.16 eV, and may move the onsets by as much. The Abbe number would be lower, with the edge so near to blue light."]}, "run_times": {"this_property": ["HSE06 single point with band energies (12 atoms, 24 k-points, bands at 6 k-points): 46 s on 16 vCPUs (Intel Xeon).", "r²SCAN+rVV10 single point with independent-particle optics, 2 runs (12 atoms, 50 k-points): 64 s (1 k-point for the optics, 25 empty bands) and 21 min (74 empty bands, k·p interpolation between the k-points) on 4 vCPUs (Intel Xeon).", "Together these used 1.7 vCPU-hours."]}}